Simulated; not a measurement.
{"formula": "YSc3O6", "space_group": "P2_1/m", "property": "vacancy", "of": {"defect": "Sc vacancy", "site": ["Sc", "2e", 0.4519, 0.25, 0.3308], "charge": 0}, "method": {"name": "r²SCAN supercell, relaxed in a fixed cell", "program": "dft", "known_error": "In 25 pure metals the vacancy's energy was 0.3 eV from the measured one on average and up to 1.1 eV off, and five vacancies other than O's in compounds with a gap were 0.2 to 1.1 eV too low; no alloy or metallic compound was checked, and of magnetic compounds only two oxides, whose O vacancies were 0.3 and 0.9 eV too high."}, "notes": ["Those differ slightly, which adds to the error of any difference between the runs, and can by itself fail a check.", "It is in a supercell of 80 atoms that repeats every 10.2 Å.", "In the compound the chemical potential of Sc is at most its element's, and wherever it is lower, the vacancy costs less by as much.", "Only the neutral defect was calculated, though in a crystal with a gap a charged one may cost less.", "An element's sites are numbered in the order in which the structure lists them.", "The remaining notes are on the crystal's structure and ground state.", "The gap in r²SCAN is typically 20 to 30% too narrow, by our tests."], "caution": "Some of these results are doubtful; see the notes after them.", "values": {"formation_energy_with_its_atom_put_in_its_element_eV": 13.01, "the_same_with_no_atom_moved_eV": 15.05, "element_as": "hcp Sc (space group P6_3/mmc, ferromagnetic in r²SCAN, unlike the real metal; the moments lower that metal by about 40 meV per Sc atom)", "change_of_net_moment_muB": null}, "structure": {"cell": {"a": 8.65, "b": 3.183, "c": 8.791, "beta": 108.04}, "sites": [["Y", "2e", 0.0567, 0.25, 0.1948], ["Sc", "2e", 0.1676, 0.25, 0.5907], ["Sc", "2e", 0.4519, 0.25, 0.3308], ["Sc", "2e", 0.677, 0.25, 0.0091], ["O", "2e", 0.1179, 0.25, 0.9559], ["O", "2e", 0.3975, 0.25, 0.5584], ["O", "2e", 0.465, 0.25, 0.102], ["O", "2e", 0.7219, 0.25, 0.7703], ["O", "2e", 0.7949, 0.25, 0.2573], ["O", "2e", 0.9243, 0.25, 0.5924]], "relaxed_in": "r²SCAN", "starting_structure": "a calculated one from the Alexandria database"}, "ground_state": {"method": "r²SCAN", "program": "dft", "energy_above_hull_meV_per_atom": 42, "magnetic_order": "none"}, "notes_on_the_results": {"notes": ["Of the sites that DFT relaxed, the cheapest is Sc2.", "Relaxing moves the nearest atoms: 6 O by 0.23 Å outwards on average.", "It has no moment in this cell, where both spins share an odd number of electrons equally, though a lone vacancy would have at least one unpaired. A state with 2.3 μB lies 0.27 eV lower in this cell. It was set aside, since it lies higher once each has its estimated correction for band filling. That estimate is rough for such a vacancy, so its moment is unsure. The crystal's gap in r²SCAN is 3.19 eV, and the vacancy leaves 3.0 holes in the valence band or near it. Electrons or holes crowd the band of so small a cell, and an estimate of that, 0.82 eV, has been taken off the energy. Even so, the vacancy's energy can lie 0.5 eV from a lone one's.", "Many real oxides, nitrides and halides trap a hole on one or two anions beside a cation's vacancy, and a functional without exact exchange tends to spread it. So such a vacancy's empty levels may lie much deeper in the gap, and nothing here shows that it is a shallow acceptor.", "A learned potential (PET-OMat) gave DFT its first guesses. It also pushed the atoms around this vacancy to look for other minima, and the lowest that it reached in that way led DFT to a higher form. 12 further starting structures for DFT had a new bond between two of the vacancy's anions. Those gave no clearly lower form. Also relaxed: Sc2 from a pushed guess, 0.07 eV higher, but 0.75 eV lower without our estimates for crowded bands (its largest move is O's 0.81 Å and its shortest new contact is O–O at 1.34 Å); Sc1 from its first guess, 0.30 eV higher, but 0.54 eV lower without our estimates for crowded bands (its largest move is O's 0.42 Å); Sc3 from a pushed guess, 0.32 eV higher, but 0.52 eV lower without our estimates for crowded bands (its largest move is O's 1.57 Å and its shortest new contact is O–O at 1.42 Å); Sc1 from a pushed guess, 0.57 eV higher, but 0.27 eV lower without our estimates for crowded bands; Sc3 from a starting structure with bonded anions, 0.70 eV higher, but 0.14 eV lower without our estimates for crowded bands; Sc1 from a starting structure with bonded anions, 0.74 eV higher, but 0.10 eV lower without our estimates for crowded bands; Sc1 from a starting structure with bonded anions, 0.79 eV higher, but 0.05 eV lower without our estimates for crowded bands; Sc3 from the undistorted crystal, 0.90 eV higher; Sc3 from a starting structure with bonded anions, 0.92 eV higher; Sc2 from a starting structure with bonded anions, 1.02 eV higher; Sc1 from a starting structure with bonded anions, 1.32 eV higher; Sc2 from a starting structure with bonded anions, 1.32 eV higher; and 2 more."]}, "run_times": {"this_property": ["The learned potential PET-OMat, relaxations of a supercell with a vacancy (79 atoms, 3 defect positions): 60 s on 16 vCPUs (Intel Xeon).", "r²SCAN relaxation in a fixed cell, 38 runs (8 k-points): from 24 s (80 atoms, 5 steps) to 2.7 min (79 atoms, spin-polarised, 13 steps) on 16 vCPUs (AMD EPYC), summing to 54 min.", "r²SCAN single point, 45 runs (79 atoms): from 26 s (8 k-points) to 2.1 min (24 k-points, spin-polarised) on 16 vCPUs (AMD EPYC), summing to 38 min.", "r²SCAN single point, 4 runs: from 12 s (20 atoms, 32 k-points) to 4.1 min (79 atoms, 8 k-points, spin-polarised) on 4 vCPUs, summing to 8.7 min.", "r²SCAN single point, 2 runs (79 atoms, 8 k-points, spin-polarised): 1.9 to 2.1 min each on 16 vCPUs (AMD EPYC).", "Together these used 26 vCPU-hours.", "Its runs, timed or not, include those on the perfect crystal, but not any shared ones behind its element's energy."]}}